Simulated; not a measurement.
{"formula": "Ti2Mn3Al", "space_group": "P4/mmm", "property": "relaxed structure and formation energy", "method": {"name": "r²SCAN", "program": "dft", "known_error": "On magnetic metals in our tests, it missed measured formation enthalpies by 0.08 eV per atom and volumes by 2% on average. Its competing phases and elements may have used any of our builds. Put on one zero, their energies agreed within 0.13 meV per atom in nine of ten, but about one magnetic run in fifty ended in another state."}, "notes": ["A learned potential took the relaxation's first steps, and DFT finished it. No distortion of lower symmetry was looked for, except any that an order of spins or orbitals brings, so the crystal may be unstable against one.", "In our tests the cohesive energies of 22 transition metals missed by 0.4 eV per atom on average, and a compound carries its elements' errors in proportion.", "The states at the Fermi level are averaged over about 0.1 eV.", "A label such as Mn1 counts that element's sites, in the structure's order.", "The formation energy is relative to ω-Ti (lower in r²SCAN than its usual form), antiferromagnetic δ-Mn (lower in r²SCAN than its usual form) and fcc Al.", "Our list of phases has no other structure of this formula, so none was compared.", "r²SCAN can give a metal moments that are too large, or that the real one lacks, and can choose the wrong order.", "r²SCAN's large moments on Mn made several metals' volumes over 5% too large in our tests."], "structure": {"cell": {"a": 3.155, "c": 8.796}, "sites": [["Ti", "2g", 0, 0, 0.1736], ["Mn", "1c", 0.5, 0.5, 0], ["Mn", "2h", 0.5, 0.5, 0.3333], ["Al", "1b", 0, 0, 0.5]], "relaxed_in": "r²SCAN", "before_relaxation": {"source": "a calculated one from the Alexandria database", "space_group": "P4/mmm", "cell": {"a": 3.014, "c": 8.784}, "sites": [["Ti", "2g", 0, 0, 0.1694], ["Mn", "1c", 0.5, 0.5, 0], ["Mn", "2h", 0.5, 0.5, 0.3348], ["Al", "1b", 0, 0, 0.5]]}}, "values": {"formation_energy_eV_per_atom": -0.214, "energy_above_hull_meV_per_atom": 46, "cohesive_energy_eV_per_atom": 3.99, "band_gap_eV": 0.0, "states_at_fermi_level_per_eV_per_atom": 0.76, "unenhanced_sommerfeld_coefficient_mJ_per_K2_per_mol_of_atoms": 1.78, "density_g_per_cm3": 5.45, "volume_Å3_per_atom": 14.59, "magnetic_order": "antiferromagnetic", "kind_of_order_is_decided_in_this_method": true, "net_moment_μB_per_formula_unit": 0.0, "dimensions_of_bonding": 3, "is_polar": false, "nearest_neighbours_Å": {"Ti–Mn": 2.64, "Mn–Al": 2.67}, "neighbours": {"Ti": "8 Mn (4 at 2.64 and 4 at 2.70 Å), 1 Al at 2.87 Å and 5 Ti (1 at 3.05 and 4 at 3.15 Å)", "Mn1": "8 Ti at 2.70 Å and 6 Mn (2 at 2.93 and 4 at 3.15 Å)", "Mn2": "4 Ti at 2.64 Å, 4 Al at 2.67 Å and 2 Mn at 2.93 Å", "Al": "8 Mn at 2.67 Å, 2 Ti at 2.87 Å and 4 Al at 3.15 Å"}, "lowest_mixture_of_other_formulas": [{"formula": "Mn2TiAl", "space_group": "Fm-3m", "share_of_atoms": 0.444, "formation_energy_eV_per_atom": -0.299, "structure_is_from": "the Materials Project"}, {"formula": "TiMn2", "space_group": "P6_3/mmc", "share_of_atoms": 0.333, "formation_energy_eV_per_atom": -0.134, "structure_is_from": "the Materials Project"}, {"formula": "Ti2MnAl", "space_group": "F-43m", "share_of_atoms": 0.222, "formation_energy_eV_per_atom": -0.368, "structure_is_from": "the Materials Project"}], "energy_above_that_mixture_meV_per_atom": 46}, "notes_on_the_results": {"notes": ["The hull is built from a list of measured and predicted phases of these elements, in the same method. Most of those were relaxed by a learned potential and then loosely by DFT, which in a few left the potential's cell as it was. Where a further search of such a phase's structure and magnetic order ended lower and lowers the hull, that result counts."]}, "run_times": {"relaxation_and_ground_state": ["The learned potential PET-OMat, first guess at the structure, which DFT may not use (6 atoms): 12 s on 4 vCPUs (AMD EPYC).", "r²SCAN single point, 12 runs (spin-polarised): from 17 s (6 atoms, 100 k-points) to 60 s (12 atoms, 294 k-points, light settings) on 4 vCPUs (Intel Xeon), summing to 8.0 min.", "r²SCAN relaxation, 11 runs (spin-polarised): from 9 s (6 atoms, 1,014 k-points, 4 steps) to 29 s (6 atoms, 432 k-points, 14 steps) on 16 vCPUs, summing to 3.3 min.", "r²SCAN single point, 27 runs (spin-polarised): from 17 s (6 atoms, 486 k-points, light settings) to 67 s (12 atoms, 294 k-points, light settings) on 4 vCPUs (Intel Xeon), summing to 14 min.", "r²SCAN single point, 9 runs (spin-polarised): from 11 s (12 atoms, 400 k-points, light settings) to 38 s (12 atoms, 300 k-points, light settings) on 16 vCPUs, summing to 3.4 min.", "r²SCAN single point with band energies (12 atoms, 512 k-points, bands at 151 k-points, spin-polarised): 32 s on 16 vCPUs (Intel Xeon).", "Together these used 3.4 vCPU-hours."]}}